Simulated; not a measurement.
{"formula": "C16H12K2O6", "space_group": "P2_1/c", "property": "point defect", "of": {"defect": "C vacancy", "site": ["C", "4e", 0.4678, 0.068, 0.0228]}, "method": {"name": "r²SCAN+rVV10 supercell at one k-point, searched from several starting structures in PBEsol, corrected for its size, and set against HSE06's band edges", "program": "VASP 6.6.1, with our DFT code for the band edges and the permittivity, and pydefect 0.10.1 for the correction"}, "notes": ["The remaining notes are on the crystal's structure and ground state.", "The gap in r²SCAN+rVV10 is typically 20 to 30% too narrow, by our tests."], "caution": "Some of these results are doubtful; see the notes after them.", "structure": {"cell": {"a": 18.119, "b": 3.916, "c": 11.206, "beta": 108.36}, "sites": [["K", "4e", 0.0613, 0.1816, 0.1496], ["H", "4e", 0.1917, 0.7118, 0.2439], ["H", "4e", 0.2321, 0.1177, 0.6132], ["H", "4e", 0.3221, 0.5962, 0.7471], ["H", "4e", 0.362, 0.1891, 0.1178], ["H", "4e", 0.4356, 0.6427, 0.5472], ["H", "4e", 0.492, 0.2308, 0.1055], ["C", "4e", 0.1225, 0.7137, 0.9236], ["C", "4e", 0.2022, 0.5956, 0.9281], ["C", "4e", 0.2288, 0.6548, 0.8255], ["C", "4e", 0.2515, 0.0712, 0.5326], ["C", "4e", 0.3015, 0.5457, 0.8263], ["C", "4e", 0.3249, 0.1822, 0.5353], ["C", "4e", 0.3492, 0.1301, 0.4304], ["C", "4e", 0.4678, 0.068, 0.0228], ["O", "4e", 0.0805, 0.6559, 0.3218], ["O", "4e", 0.1012, 0.674, 0.0197], ["O", "4e", 0.4186, 0.2395, 0.4211]], "relaxed_in": "r²SCAN+rVV10", "starting_structure": "a measured one from the Crystallography Open Database"}, "values": {"host_band_gap_eV": 4.7, "stable_charges": [0], "transition_levels": [], "formation_energy_with_fermi_level_at_valence_band_top_eV": {"0": -0.19, "-1": 5.41, "-2": 9.57}, "formation_energy_with_fermi_level_in_mid_gap_eV": -0.19, "growth_for_these_energies": {"chemical_potentials_from_elements_at_0_K_eV": {"C": 0.0}, "in_equilibrium_with": ["the phases into which the crystal would decompose, in its place", "elemental C", "solid CH₄ from the Materials Project"]}}, "ground_state": {"method": "r²SCAN+rVV10", "program": "our DFT code", "energy_above_hull_meV_per_atom": 178, "magnetic_order": "none"}, "notes_on_the_results": {"notes": ["Its formation energy is below zero at every Fermi level, so either the crystal takes up this defect in bulk, or a competing phase that would limit it isn't listed.", "Charges from +2 to −2 were calculated, in a supercell of 216 atoms whose images lie 11.2 Å apart. There, at one mean-value k-point, away from Γ, VASP relaxed 17 defect structures with PBEsol, and then, with r²SCAN+rVV10, the best at each charge that the defect held. A relaxation stops, often at its first step in the second functional, once it is predicted to gain under 4 meV more in the first or 8 meV in the second, and that gain is counted. One that runs out of steps may have up to 50 meV left. The size correction (after Kumagai and Oba) uses a static permittivity of 3.1 to 4.4 by axis. Of three sites it is on the one that is lowest at a charge of 0, by 1.66 and 3.84 eV in PBEsol. Its other charges were started only there, and on another site its levels may differ. Of the eight sites that C has, only three were calculated.", "Aligned by the mean electrostatic potential, HSE06's valence-band top lies 0.40 eV below r²SCAN+rVV10's, and its conduction-band bottom 0.39 eV above r²SCAN+rVV10's, whose gap is 3.91 eV with the supercell's settings. Unless it is said below, a deep level stays put while those edges move, so its depth changes by that edge's shift.", "The defect is neutral at every Fermi level, with no level in the gap. No negative state was found to be stable in the gap (though the crossing (0/−2) lies only 0.18 eV inside the conduction band).", "At a charge of 0, one H atom nearby moves 1.6 Å, into the empty site, and then has 1 O at 0.97 Å, while one other H atom moves 0.8 Å, and 4 atoms have between them formed 1 H–O bond of 0.97 Å and 1 C–H bond of 1.09 Å.", "At a charge of −2 it or the atoms near it can rearrange, but the best such structure that was found misses being stable by 0.35 eV where it comes nearest: one H atom nearby moves 2.0 Å away from the site, and then has 4 H at 2.00 to 2.35 Å, while one other H atom moves 1.3 Å, and one C and one H have formed a bond of 1.09 Å.", "By these energies the crystal can't form from H₂ and O₂ at 1000 K and 1 bar (−0.71 eV for H and −1.10 eV for O), so, of the growths that its competing phases allow, the one that needs the least of those gases is taken, whether or not it is the best. These energies put the crystal 178 meV per atom above its competing phases of other formulas, so it is taken as level with them, which narrows the chemical potentials' range or fixes them.", "With the Fermi level at the valence-band top, the formation energy is 3.73 eV at a charge of +2 and 1.96 eV at +1. By these runs those charges are never stable, and in a larger cell the defect may not keep them.", "No growth is in equilibrium with so unstable a crystal. Its own atoms' chemical potentials are on average 0.18 eV higher than those that are used, and one element's may be many times that, which would shift the formation energies, but not the levels.", "The size correction reaches 1.6 eV, so the energy at a charge of −2 is less sure. Only the nearest neighbours are listed, so longer bonds may be left out. HSE06 often makes so wide a gap too narrow, by a few tenths of an eV or, in the widest, by over 2 eV, so levels may lie further from one edge or both than is given, and one just inside the true gap may be missed. The edges' error also passes into the formation energies of charged states, and of those with a shallow or localised carrier."], "on_the_method": {"known_error": "This sort of defect wasn't checked systematically, but donors' levels deeper than 0.1 eV were 0.4 eV from measured ones on average, and anion vacancies' 0.6 eV; formation energies were 0.5 eV off for Schottky and Frenkel pairs, nearly all in halides, and a like calculation of neutral oxygen vacancies was 0.8 eV off."}}, "run_times": {"this_property": ["Our DFT code, r²SCAN single point, 2 runs (72 atoms): 9 s (18 k-points) and 20 s (60 k-points) on 16 vCPUs (AMD EPYC).", "Our DFT code, r²SCAN single point with band energies, 3 runs (72 atoms): from 15 s (18 k-points, bands at 11 k-points) to 22 s (18 k-points, bands at 37 k-points) on 16 vCPUs (AMD EPYC), summing to 52 s.", "Our DFT code, HSE06 single point with band energies (72 atoms, 10 k-points, bands at 1 k-point): 3.0 min on 32 vCPUs (AMD EPYC).", "Our DFT code, r²SCAN DFPT Γ-point phonons, permittivity and Born charges with their ground state (72 atoms, 18 k-points, further k-points of its own for the field's response): 4.6 min on 16 vCPUs (AMD EPYC).", "pydefect, finite-size charge corrections, 17 runs: 3 to 4 s each on 4 vCPUs (AMD EPYC), summing to 61 s.", "Its runs, timed or not, include those on the perfect crystal, and any on an element, but not those behind its hull of competing phases."]}}